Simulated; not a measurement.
{"series": "Core levels after adsorption of ammonia and the methylamines on bare RuAl(110)", "what_changes": "the number of methyl groups", "about": "These values are gathered from the members' own records, and the series may have further members that aren't given here. A pair of members is compared in the methods that have both. The methods disagree on it if two put it in opposite orders, each by more than any stated margin, and it's otherwise too close to tell if one is within that margin. Signs are counted likewise. A percentage is null where the mean size is within the margin. Agreement between methods doesn't show that they're right.", "quantities": [{"quantity": "N 1s binding energy from the Fermi level, in eV", "methods_and_checks": ["Plane-wave PAW DFT in VASP 6.6.1, as the difference of total energies with and without a core hole, corrected on a surface for the hole's periodic images. Each functional takes the same structure, which r²SCAN+rVV10 in our DFT code relaxed, mostly from a learned potential's proposal. Each element's binding energies are tied to one measured line, so the functionals' agreement on their size shows little, and it's their changes between members that test them. The runs have a frozen core, and on our test molecules r²SCAN's 2p shifts of Al, Si, P and S were on average 6 to 7% larger than all-electron PySCF's, by up to 0.6 eV, and some metals' were off by as large a share or more. A small shift whose initial- and final-state parts nearly cancel can be off by a larger one. A member with unlike atoms of an element gives the sort that its note names. Unless the quantity names an element, that atom can be of another element from one member to the next, as the one that binds comes first. Outside metals each face has its own zero, its vacuum level, so a change of binding energy between faces includes that of their potentials, and spectra wouldn't show it as it stands. Members can differ in their site and coverage, and their own records have the known errors."], "members": [{"member": "NH3", "note": "1s of N in NH3, bonded to 3 H, and to Ru of the surface; its sort is unchecked against measurements", "r²SCAN": 400.24, "RPBE": 400.2, "PBEsol": 400.2}, {"member": "MeNH2", "note": "1s of N in MeNH2, bonded to 2 H and C, and to Ru of the surface; its sort is unchecked against measurements", "r²SCAN": 400.08, "RPBE": 400.09, "PBEsol": 400.11}, {"member": "HNMe2", "note": "1s of N in HNMe2, bonded to H and 2 C, and to Ru of the surface; its sort is unchecked against measurements", "r²SCAN": 400.05, "RPBE": 400.08, "PBEsol": 400.14}, {"member": "NMe3", "note": "1s of N in NMe3, bonded to 3 C, and to Ru of the surface; its sort is unchecked against measurements", "r²SCAN": 400.14, "RPBE": 400.19, "PBEsol": 400.29}], "agreement": {"margin": 0.1, "all methods": {"on_each_member's_sign": {"agree": 4, "disagree": 0}, "on_each_pair's_order": {"agree": 0, "disagree": 0, "too_close_to_tell": 6}}, "RPBE against r²SCAN": {"on_each_member's_sign": {"agree": 4, "disagree": 0}, "on_each_pair's_order": {"agree": 2, "disagree": 0, "too_close_to_tell": 4}, "mean_difference": 0.0125, "mean_absolute_difference_as_percent_of_the_mean_size": 0.0, "mean_absolute_difference_in_changes_between_members_as_percent_of_their_mean_size": 46.0}, "PBEsol against r²SCAN": {"on_each_member's_sign": {"agree": 4, "disagree": 0}, "on_each_pair's_order": {"agree": 0, "disagree": 0, "too_close_to_tell": 6}, "mean_difference": 0.0575, "mean_absolute_difference_as_percent_of_the_mean_size": 0.0, "mean_absolute_difference_in_changes_between_members_as_percent_of_their_mean_size": 100.0}}}, {"quantity": "shift of the named atom's line from the free molecule's, in eV", "methods_and_checks": ["Plane-wave PAW DFT in VASP 6.6.1, as the difference of total energies with and without a core hole, corrected on a surface for the hole's periodic images. Each functional takes the same structure, which r²SCAN+rVV10 in our DFT code relaxed, mostly from a learned potential's proposal. Each element's binding energies are tied to one measured line, so the functionals' agreement on their size shows little, and it's their changes between members that test them. The runs have a frozen core, and on our test molecules r²SCAN's 2p shifts of Al, Si, P and S were on average 6 to 7% larger than all-electron PySCF's, by up to 0.6 eV, and some metals' were off by as large a share or more. A small shift whose initial- and final-state parts nearly cancel can be off by a larger one. A member with unlike atoms of an element gives the sort that its note names. Unless the quantity names an element, that atom can be of another element from one member to the next, as the one that binds comes first. Outside metals each face has its own zero, its vacuum level, so a change of binding energy between faces includes that of their potentials, and spectra wouldn't show it as it stands. Members can differ in their site and coverage, and their own records have the known errors."], "members": [{"member": "NH3", "note": "1s of N in NH3, bonded to 3 H, and to Ru of the surface; counted from free NH3's N bonded to 3 H; its sort is unchecked against measurements", "r²SCAN": -0.53, "RPBE": -0.74, "PBEsol": -0.52}, {"member": "MeNH2", "note": "1s of N in MeNH2, bonded to 2 H and C, and to Ru of the surface; counted from free MeNH2's N bonded to 2 H and C; its sort is unchecked against measurements", "r²SCAN": -0.27, "RPBE": -0.41, "PBEsol": -0.24}, {"member": "HNMe2", "note": "1s of N in HNMe2, bonded to H and 2 C, and to Ru of the surface; counted from free HNMe2's N bonded to H and 2 C; its sort is unchecked against measurements", "r²SCAN": -0.06, "RPBE": -0.17, "PBEsol": -0.03}, {"member": "NMe3", "note": "1s of N in NMe3, bonded to 3 C, and to Ru of the surface; counted from free NMe3's N bonded to 3 C; its sort is unchecked against measurements", "r²SCAN": 0.13, "RPBE": 0.03, "PBEsol": 0.17}], "agreement": {"margin": 0.1, "all methods": {"on_each_member's_sign": {"agree": 2, "disagree": 0, "too_close_to_tell": 2}, "on_each_pair's_order": {"agree": 6, "disagree": 0}}, "RPBE against r²SCAN": {"on_each_member's_sign": {"agree": 2, "disagree": 0, "too_close_to_tell": 2}, "on_each_pair's_order": {"agree": 6, "disagree": 0}, "mean_difference": -0.14, "mean_absolute_difference_as_percent_of_the_mean_size": 56.6, "mean_absolute_difference_in_changes_between_members_as_percent_of_their_mean_size": 16.4}, "PBEsol against r²SCAN": {"on_each_member's_sign": {"agree": 3, "disagree": 0, "too_close_to_tell": 1}, "on_each_pair's_order": {"agree": 6, "disagree": 0}, "mean_difference": 0.0275, "mean_absolute_difference_as_percent_of_the_mean_size": 11.1, "mean_absolute_difference_in_changes_between_members_as_percent_of_their_mean_size": 4.1}}}, {"quantity": "shift from the substrate's own line, of a surface atom that the species has changed, in eV", "methods_and_checks": ["Plane-wave PAW DFT in VASP 6.6.1, as the difference of total energies with and without a core hole, corrected on a surface for the hole's periodic images. Each functional takes the same structure, which r²SCAN+rVV10 in our DFT code relaxed, mostly from a learned potential's proposal. Each element's binding energies are tied to one measured line, so the functionals' agreement on their size shows little, and it's their changes between members that test them. The runs have a frozen core, and on our test molecules r²SCAN's 2p shifts of Al, Si, P and S were on average 6 to 7% larger than all-electron PySCF's, by up to 0.6 eV, and some metals' were off by as large a share or more. A small shift whose initial- and final-state parts nearly cancel can be off by a larger one. A member with unlike atoms of an element gives the sort that its note names. Unless the quantity names an element, that atom can be of another element from one member to the next, as the one that binds comes first. Outside metals each face has its own zero, its vacuum level, so a change of binding energy between faces includes that of their potentials, and spectra wouldn't show it as it stands. Members can differ in their site and coverage, and their own records have the known errors."], "members": [{"member": "NH3", "note": "3d5/2 of surface Ru bonded to 6 Al and 4 Ru, and to N of the species; its sort is unchecked against measurements", "r²SCAN": 0.22, "RPBE": 0.2, "PBEsol": 0.21}, {"member": "MeNH2", "note": "3d5/2 of surface Ru bonded to 6 Al and 4 Ru, and to N of the species; its sort is unchecked against measurements", "r²SCAN": 0.24, "RPBE": 0.21, "PBEsol": 0.23}, {"member": "HNMe2", "note": "3d5/2 of surface Ru bonded to 6 Al and 4 Ru, and to N of the species; its sort is unchecked against measurements", "r²SCAN": 0.23, "RPBE": 0.2, "PBEsol": 0.22}, {"member": "NMe3", "note": "3d5/2 of surface Ru bonded to 6 Al and 4 Ru, and to N of the species; its sort is unchecked against measurements", "r²SCAN": 0.19, "RPBE": 0.16, "PBEsol": 0.19}], "agreement": {"margin": 0.1, "all methods": {"on_each_member's_sign": {"agree": 4, "disagree": 0}, "on_each_pair's_order": {"agree": 0, "disagree": 0, "too_close_to_tell": 6}}, "RPBE against r²SCAN": {"on_each_member's_sign": {"agree": 4, "disagree": 0}, "on_each_pair's_order": {"agree": 0, "disagree": 0, "too_close_to_tell": 6}, "mean_difference": -0.0275, "mean_absolute_difference_as_percent_of_the_mean_size": 12.5, "mean_absolute_difference_in_changes_between_members_as_percent_of_their_mean_size": null}, "PBEsol against r²SCAN": {"on_each_member's_sign": {"agree": 4, "disagree": 0}, "on_each_pair's_order": {"agree": 0, "disagree": 0, "too_close_to_tell": 6}, "mean_difference": -0.0075, "mean_absolute_difference_as_percent_of_the_mean_size": 3.4, "mean_absolute_difference_in_changes_between_members_as_percent_of_their_mean_size": null}}}, {"quantity": "C 1s binding energy from the Fermi level, in eV", "methods_and_checks": ["Plane-wave PAW DFT in VASP 6.6.1, as the difference of total energies with and without a core hole, corrected on a surface for the hole's periodic images. Each functional takes the same structure, which r²SCAN+rVV10 in our DFT code relaxed, mostly from a learned potential's proposal. Each element's binding energies are tied to one measured line, so the functionals' agreement on their size shows little, and it's their changes between members that test them. The runs have a frozen core, and on our test molecules r²SCAN's 2p shifts of Al, Si, P and S were on average 6 to 7% larger than all-electron PySCF's, by up to 0.6 eV, and some metals' were off by as large a share or more. A small shift whose initial- and final-state parts nearly cancel can be off by a larger one. A member with unlike atoms of an element gives the sort that its note names. Unless the quantity names an element, that atom can be of another element from one member to the next, as the one that binds comes first. Outside metals each face has its own zero, its vacuum level, so a change of binding energy between faces includes that of their potentials, and spectra wouldn't show it as it stands. Members can differ in their site and coverage, and their own records have the known errors."], "members": [{"member": "MeNH2", "note": "1s of C in MeNH2, bonded to 3 H and N; its sort is unchecked against measurements", "r²SCAN": 286.01, "RPBE": 285.98, "PBEsol": 285.91}, {"member": "HNMe2", "note": "1s of C in HNMe2, bonded to 3 H and N; its sort is unchecked against measurements", "r²SCAN": 285.83, "RPBE": 285.81, "PBEsol": 285.74}, {"member": "NMe3", "note": "1s of C in NMe3, bonded to 3 H and N; its sort is unchecked against measurements", "r²SCAN": 285.75, "RPBE": 285.74, "PBEsol": 285.68}], "agreement": {"margin": 0.1, "all methods": {"on_each_member's_sign": {"agree": 3, "disagree": 0}, "on_each_pair's_order": {"agree": 2, "disagree": 0, "too_close_to_tell": 1}}, "RPBE against r²SCAN": {"on_each_member's_sign": {"agree": 3, "disagree": 0}, "on_each_pair's_order": {"agree": 2, "disagree": 0, "too_close_to_tell": 1}, "mean_difference": -0.02, "mean_absolute_difference_as_percent_of_the_mean_size": 0.0, "mean_absolute_difference_in_changes_between_members_as_percent_of_their_mean_size": 7.7}, "PBEsol against r²SCAN": {"on_each_member's_sign": {"agree": 3, "disagree": 0}, "on_each_pair's_order": {"agree": 2, "disagree": 0, "too_close_to_tell": 1}, "mean_difference": -0.0867, "mean_absolute_difference_as_percent_of_the_mean_size": 0.0, "mean_absolute_difference_in_changes_between_members_as_percent_of_their_mean_size": 11.5}}}]}